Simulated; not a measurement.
{"formula": "BaReO4", "space_group": "I4_1/a", "property": "band gap", "method": {"name": "HSE06, without phonons or spin–orbit coupling", "program": "dft", "known_error": "In our one test on a magnet of a 4d or 5d metal HSE06's gap was about 2 eV wider than the measured one, and in 44 magnetic insulators of 3d metals it missed by 0.7 eV on average."}, "notes": ["Whether the gap is direct is judged in the zone of the magnetic cell, which is twice as large as the crystal's primitive cell and folds its bands.", "Spin–orbit coupling, which is left out, may change this gap.", "An atomic sphere holds only a third to three quarters of a 4d or 5d ion's spin.", "The remaining notes are on the crystal's structure and ground state.", "The magnetic orders were compared without spin–orbit coupling, which is strong on Re, and can change which is lowest.", "r²SCAN can choose the wrong magnetic order, or give one to a crystal that really has none."], "structure": {"origin_choice": 2, "cell": {"a": 5.698, "c": 12.553}, "sites": [["Ba", "4a", 0, 0.25, 0.125], ["Re", "4b", 0, 0.25, 0.625], ["O", "16f", 0.1198, 0.0031, 0.693]], "relaxed_in": "r²SCAN", "starting_structure": "a calculated one, made by putting other elements into a structure from the Materials Project or the Crystallography Open Database and relaxing it with the learned potential PET-OMat"}, "values": {"band_gap_eV": 1.96, "gap_type": "indirect", "least_direct_gap_eV": 2.04, "band_gap_with_spin_orbit_eV": null, "sizes_of_the_largest_moments_within_atomic_spheres_μB": {"Re": 0.33}}, "ground_state": {"method": "r²SCAN", "program": "dft", "energy_above_hull_meV_per_atom": 21, "band_gap_eV": 0.83, "band_gap_with_spin_orbit_eV": 0.82, "magnetic_order": "antiferromagnetic"}, "notes_on_the_results": {"notes": ["HSE06 with spin–orbit coupling isn't set up here for magnets. The change that the coupling makes in r²SCAN would leave a gap of 1.94 eV, but what it does to this partly filled shell there needn't hold in HSE06."]}, "run_times": {"this_property": ["HSE06 single point with band energies (24 atoms, 18 k-points, bands at 8 k-points, spin-polarised): 45 s on 16 vCPUs (Intel Xeon)."]}}